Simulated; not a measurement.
{"formula": "BaZnCoF6", "space_group": "C2/c", "property": "band gap", "method": {"name": "HSE06, without phonons or spin–orbit coupling", "program": "dft", "known_error": "In our tests on 44 magnetic insulators of 3d metals, HSE06 missed the measured gap, mostly an edge of absorption, by 0.7 eV on average, and was usually too wide."}, "notes": ["The least direct gap is taken within one spin.", "Excitations within a partly filled d shell can absorb light far below this gap.", "The remaining notes are on the crystal's structure and ground state.", "The crystal's structure is within 0.1 Å of space group P-31c.", "r²SCAN+U can choose the wrong magnetic order, or give one to a crystal that really has none.", "With a U, an order of the d orbitals can distort a crystal far more than it really does."], "caution": "The crystal's structure or ground state is in some doubt; see the notes after the results.", "values": {"band_gap_eV": 5.03, "gap_type": "between opposite spins", "valence_top_at": "Γ", "conduction_bottom_at": "Γ", "least_direct_gap_eV": 5.11, "least_direct_gap_at": "Γ", "sizes_of_the_largest_moments_within_atomic_spheres_μB": {"Co": 2.65}}, "structure": {"cell": {"a": 5.361, "b": 9.357, "c": 11.15, "beta": 90.06}, "sites": [["Ba", "4a", 0, 0, 0], ["Zn", "4e", 0, 0.3345, 0.25], ["Co", "4e", 0, 0.6669, 0.25], ["F", "8f", 0.1158, 0.4994, 0.3541], ["F", "8f", 0.1855, 0.1888, 0.3522], ["F", "8f", 0.1883, 0.1879, 0.852]], "relaxed_in": "r²SCAN+U (U = 2.3 eV on Co)", "starting_structure": "a calculated one from the Alexandria database"}, "ground_state": {"method": "r²SCAN+U", "program": "dft", "energy_above_hull_meV_per_atom": 29, "band_gap_eV": 4.0, "magnetic_order": "ferromagnetic", "kind_of_order_is_decided_in_this_method": false}, "notes_on_the_results": {"notes": ["The valence top is in the minority spin, and the conduction bottom in the other.", "The remaining notes are on the crystal's structure and ground state.", "The crystal's relaxation began in space group P-31c with 18 atoms in the primitive cell, and didn't keep that symmetry.", "The magnetic order is undecided, since the lowest states are too close to rank with confidence."]}, "run_times": {"this_property": ["HSE06 single point with band energies (18 atoms, 24 k-points, bands at 3 k-points, spin-polarised): 52 s on 16 vCPUs (AMD EPYC)."]}}